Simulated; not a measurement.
{"material": "P4/mmm CoPt(100) on P4/nmm ZrSiS(001)", "family": "joints between two conductors", "design": {"substrate": "ZrSiS", "film": "CoPt", "fit": 1}, "method": "One abrupt interface between two stoichiometric slabs in vacuum, at 0 K, with the film strained to the substrate. Indices are on the axes of each space group's standard setting. Each crystal was relaxed beforehand in r²SCAN+rVV10 in VASP. The learned potential PET-MAD ranked its faces and endings, and with D3 chose the arrangement, and but for magnetic metals and some other magnets set the film's thinning and inner displacements and each slab's far face, which DFT holds as they are. r²SCAN+rVV10 in our DFT code (PAW, 480 eV, dipole correction) relaxed up to 6 Å on each side of the interface, and the same atoms of each slab alone, for up to three pairs of endings. The values are those of the pair with the highest work of separation less the cost of its two cuts, which is the potential's less what the bare slabs gain in DFT.", "check_against_measurements": {"summary": "The works were compared with published values for 30 pairs. The 6 pairs of solid elements, whose values rest on estimated surface energies, were 0.27 J/m² off (root mean square), but the 24 of a metal on a carbide, nitride or boride, mostly measured as liquid drops and then raised by 28% (the median by which the solid metals' calculated surface energies exceed their liquids' measured surface tensions), were 1.3 J/m² too high on average, and their differences hardly beat predicting none (1.15 against 1.26 J/m²). The work functions of 41 faces, nearly all of elements, were 0.31 eV off, and 0.11 eV too low on average. Works between other compounds, and the distance, are unchecked. About a fifth of the library was added after this comparison: most of its magnets, ordered alloys and semimetals, every crystal of over 24 atoms, and those with Pr, Nd or a noble gas.", "properties": {"work of separation": {"bar": "missed, with an error in a change of 1.18 J/m², against a bar of 0.45 and 1.44 for predicting no change", "least_change_taken_as_resolved": "1.45 J/m²"}, "contact potential": {"bar": "missed, with an error in a change of 0.41 eV, against a bar of 0.30 and 0.82 for predicting no change", "least_change_taken_as_resolved": "0.45 eV"}}}, "warnings": ["Nothing tests how far the two crystals would react in time, or whether this interface could be grown. Other faces, endings or oxygen contents can give very different values."], "caution": "Some of these results are doubtful; see the notes after them.", "substrate": {"formula": "ZrSiS", "space_group": "P4/nmm", "lattice_lengths_A": [3.544, 3.544, 8.116], "face": "(001)", "cells_in_the_ending": 1, "outer_planes_before_relaxing": "S, Zr at 0.9 Å", "on_the_relaxed_bare_face": "each element's outermost atom lies at a depth of 0.0 Å for S, 1.0 Å for Zr and 3.1 Å for Si", "bare_work_function_eV": 4.81}, "film": {"formula": "CoPt", "space_group": "P4/mmm", "lattice_lengths_A": [2.672, 2.672, 3.711], "face": "(100)", "cells_in_the_ending": 1, "outer_planes_before_relaxing": "Pt, Co at 1.3 Å, Pt at 2.7 Å", "on_the_relaxed_bare_face": "each element's outermost atom lies at a depth of 0.0 Å for Pt and 1.3 Å for Co", "note": "The lattice lengths are the unstrained crystal's, and the bare levels the strained film's.", "bare_work_function_eV": 4.83}, "fit": "4 cells of CoPt(100) on 3 of ZrSiS(001), with [001] along [100], in 37.7 Å² and 76 atoms; the film is strained by −0.5% and −4.5% in the plane and +2.8% along its normal", "values": {"work_of_separation_J_per_m2": 2.01, "shortest_distance_across_A": 2.29, "contact_potential_eV": 0.02}, "standard_errors": {}, "definitions": {"work_of_separation_J_per_m2": "The energy to part the interface into two relaxed slabs, with the film still strained.", "shortest_distance_across_A": "The shortest distance between an atom of the substrate and one of the film.", "contact_potential_eV": "The film's work function less the substrate's, on the bare faces that join."}, "search": ["the learned potential PET-MAD, with D3's dispersion, relaxed 32 placings of 2 pairs of endings, and has a work of separation of 2.17 J/m² for this one", "ZrSiS ends, before relaxing and in one cell of its face, in S, Zr at 0.9 Å", "CoPt ends, before relaxing and in one cell of its face, in Pt, Co at 1.3 Å, Pt at 2.7 Å", "CoPt's (100) is (110) on the fcc-like axes that are often used for it", "the potential has no spin, and was given Ni in place of Co", "in the search, ferromagnetic CoPt kept its bulk's structure throughout"], "other_endings": ["in the same DFT with CoPt ending in Co, Pt at 1.3 Å, Co at 2.7 Å, which ranks 0.26 J/m² behind: contact potential −0.48 eV and work of separation 1.64 J/m², with a bare work function of 4.33 eV for CoPt and Co–S nearest across (its joined cell's furthest atom, of Co, moved 0.18 Å)"], "bonding": "shortest distance across 2.29 Å (Pt–S, the film's atom first); contacts within 1.17 times their covalent radii and 0.7 Å of both atoms' shortest: Pt–S 10.6 per nm² at 2.29–2.44 Å, Pt–Zr 2.7 per nm² at 3.13 Å", "structure": {"cell_A": [[3.544, 0.0, 0.0], [0.0, 10.631, 0.0], [0.0, 0.0, 43.2]], "symbols": "S Zr Si Si Zr S S Zr Si Si Zr S S Zr Si Si Zr S S Zr Si Si Zr S S Zr Si Si Zr S S Zr Si Si Zr S Co Pt Co Pt Co Pt Co Pt Co Pt Co Pt Co Pt Co Pt Co Pt Co Pt Co Pt Co Pt Co Pt Co Pt Co Pt Co Pt Co Pt Co Pt Co Pt Co Pt", "substrate_atoms": 36, "positions_from_the_learned_potential_A": [[1.77, 0.0, 7.28], [0.0, 1.77, 8.24], [3.54, 0.0, 10.4], [1.77, 1.77, 10.4], [1.77, 0.0, 12.56], [0.0, 1.77, 13.44], [1.77, 0.0, 15.43], [0.0, 1.77, 16.31], [3.54, 0.01, 18.49], [1.77, 1.77, 18.49], [1.78, 0.01, 20.67], [3.49, 1.77, 21.64], [1.77, 3.55, 7.28], [0.0, 5.32, 8.24], [3.54, 3.54, 10.4], [1.77, 5.32, 10.4], [1.77, 3.54, 12.56], [0.0, 5.32, 13.44], [1.77, 3.54, 15.43], [0.0, 5.32, 16.31], [3.54, 3.54, 18.49], [1.77, 5.31, 18.47], [1.78, 3.53, 20.67], [0.01, 5.34, 21.44], [1.77, 7.09, 7.28], [0.0, 8.86, 8.24], [3.54, 7.09, 10.4], [1.77, 8.86, 10.4], [1.77, 7.09, 12.56], [0.0, 8.86, 13.44], [1.77, 7.09, 15.43], [0.0, 8.86, 16.31], [0.0, 7.09, 18.45], [1.77, 8.87, 18.47], [1.8, 7.09, 20.6], [0.01, 8.83, 21.44], [1.15, 4.44, 35.92], [2.92, 5.77, 34.54], [1.15, 4.44, 33.17], [2.92, 5.77, 31.8], [1.15, 4.44, 30.43], [2.92, 5.77, 29.05], [1.15, 4.44, 27.68], [2.92, 5.77, 26.31], [1.15, 4.44, 24.93], [2.92, 5.77, 23.56], [1.15, 7.1, 35.92], [2.92, 8.43, 34.54], [1.15, 7.1, 33.17], [2.92, 8.43, 31.8], [1.15, 7.1, 30.43], [2.92, 8.43, 29.05], [1.15, 7.1, 27.68], [2.92, 8.43, 26.31], [1.15, 7.1, 24.93], [2.92, 8.43, 23.56], [1.15, 9.76, 35.92], [2.92, 0.45, 34.54], [1.15, 9.76, 33.17], [2.92, 0.45, 31.8], [1.15, 9.76, 30.43], [2.92, 0.45, 29.05], [1.15, 9.76, 27.68], [2.92, 0.45, 26.31], [1.15, 9.76, 24.93], [2.92, 0.45, 23.56], [1.15, 1.78, 35.92], [2.92, 3.11, 34.54], [1.15, 1.78, 33.17], [2.92, 3.11, 31.8], [1.15, 1.78, 30.43], [2.92, 3.11, 29.05], [1.15, 1.78, 27.68], [2.92, 3.11, 26.31], [1.15, 1.78, 24.93], [2.92, 3.11, 23.56]], "relaxed_positions_A": [[1.77, 0.0, 7.28], [0.0, 1.77, 8.24], [3.54, 0.0, 10.4], [1.77, 1.77, 10.4], [1.77, 0.0, 12.56], [0.0, 1.77, 13.44], [1.77, 0.0, 15.43], [0.0, 1.77, 16.31], [3.54, 0.01, 18.49], [1.77, 1.77, 18.5], [1.79, 0.01, 20.66], [3.49, 1.77, 21.59], [1.77, 3.55, 7.28], [0.0, 5.32, 8.24], [3.54, 3.54, 10.4], [1.77, 5.32, 10.4], [1.77, 3.54, 12.56], [0.0, 5.32, 13.44], [1.77, 3.54, 15.43], [0.0, 5.32, 16.31], [3.54, 3.54, 18.49], [1.77, 5.31, 18.48], [1.79, 3.54, 20.66], [0.0, 5.35, 21.47], [1.77, 7.09, 7.28], [0.0, 8.86, 8.24], [3.54, 7.09, 10.4], [1.77, 8.86, 10.4], [1.77, 7.09, 12.56], [0.0, 8.86, 13.44], [1.77, 7.09, 15.43], [0.0, 8.86, 16.31], [0.0, 7.09, 18.47], [1.77, 8.87, 18.48], [1.8, 7.09, 20.62], [0.0, 8.83, 21.47], [1.16, 4.44, 35.92], [2.93, 5.77, 34.55], [1.16, 4.44, 33.17], [2.93, 5.77, 31.8], [1.16, 4.44, 30.43], [2.93, 5.77, 29.06], [1.16, 4.44, 27.69], [2.92, 5.77, 26.33], [1.16, 4.39, 24.98], [2.95, 5.75, 23.64], [1.16, 7.1, 35.92], [2.93, 8.42, 34.55], [1.16, 7.1, 33.17], [2.93, 8.42, 31.8], [1.16, 7.1, 30.43], [2.93, 8.42, 29.06], [1.15, 7.1, 27.7], [2.92, 8.43, 26.32], [1.16, 7.1, 24.98], [2.95, 8.44, 23.64], [1.16, 9.75, 35.92], [2.93, 0.45, 34.55], [1.16, 9.75, 33.17], [2.93, 0.45, 31.8], [1.16, 9.75, 30.43], [2.93, 0.45, 29.06], [1.16, 9.76, 27.69], [2.93, 0.45, 26.32], [1.16, 9.8, 24.98], [2.92, 0.46, 23.55], [1.16, 1.78, 35.92], [2.93, 3.11, 34.55], [1.16, 1.78, 33.17], [2.93, 3.11, 31.8], [1.16, 1.78, 30.43], [2.93, 3.11, 29.06], [1.16, 1.78, 27.69], [2.94, 3.11, 26.32], [1.17, 1.78, 24.96], [2.92, 3.11, 23.55]], "largest_force_eV_per_A": 0.05}, "notes_on_the_results": {"warnings": ["ZrSiS has few states at its Fermi level, which its faces, strain or doping can therefore move, and it's calculated without spin–orbit coupling."]}, "run_times": ["structure search with the learned potential PET-MAD and D3 (76 atoms): 137 s on 16 vCPUs (AMD EPYC).", "r²SCAN+rVV10 relaxation of a slab in our DFT code, 4 runs (36 to 76 atoms): 44 to 1,014 s each on 16 vCPUs (AMD EPYC, Intel Xeon).", "r²SCAN+rVV10 single point of a slab in our DFT code, 2 runs (76 atoms): 1,091 to 1,201 s each on 60 vCPUs (AMD EPYC).", "r²SCAN+rVV10 single point of a slab in our DFT code, 3 runs (36 to 40 atoms): 58 to 420 s each on 16 vCPUs (AMD EPYC).", "r²SCAN+rVV10 relaxation of a slab in our DFT code (40 atoms): 488 s on 16 vCPUs (Intel Xeon)."]}